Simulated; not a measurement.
{"formula": "Y2MnSe4", "space_group": "Fd-3m", "property": "effective masses", "method": {"name": "r²SCAN+rVV10 without spin–orbit coupling or phonons, as the bare bands' conductivity masses, averaged over each edge's carriers at 300 K", "program": "The DFT code and BoltzTraP2 26.3.1", "known_error": "We have no test on magnets, whose masses depend strongly on the functional."}, "notes": ["The distance to the next band is the least at one k-point, among the states within 0.1 eV of the edge.", "The masses are averaged over magnetic domains.", "The moments are held in their order, which a real crystal may have lost at 300 K. Another order, even of nearly the same energy, can halve or double a heavy mass.", "The remaining notes are on the crystal's structure and ground state.", "Without a U, the gap in r²SCAN+rVV10 of a compound with moments on an open d shell can be several times too narrow.", "r²SCAN+rVV10 can choose the wrong magnetic order, or give one to a crystal that really has none."], "structure": {"origin_choice": 2, "cell": {"a": 11.53}, "sites": [["Y", "16c", 0, 0, 0], ["Mn", "8b", 0.375, 0.375, 0.375], ["Se", "32e", 0.247, 0.247, 0.247]], "relaxed_in": "r²SCAN+rVV10", "starting_structure": "a calculated one, made by putting other elements into a structure from the Materials Project or the Crystallography Open Database and relaxing it with the learned potential PET-OMat"}, "values": {"electron_mass_mₑ": 0.48, "electron_density_of_states_mass_mₑ": 0.45, "effective_density_of_conduction_states_at_300_K_per_cm3": 7.7e+18, "distance_to_the_next_conduction_band_of_its_spin_eV": 0.37, "hole_mass_mₑ": 0.96, "hole_density_of_states_mass_mₑ": 1.4, "effective_density_of_valence_states_at_300_K_per_cm3": 4.3e+19, "distance_to_the_next_valence_band_of_its_spin_eV": 0.0}, "ground_state": {"method": "r²SCAN+rVV10", "program": "dft", "energy_above_hull_meV_per_atom": 20, "magnetic_order": "antiferromagnetic"}, "notes_on_the_results": {"notes": ["The magnetic cell is twice as large as the crystal's primitive cell. That folds the bands, so the next band can be the same one, brought from another wavevector."]}, "run_times": {"this_property": ["r²SCAN+rVV10 single point with band energies, 6 runs (28 atoms, 64 k-points, spin-polarised): from 55 s (bands at 24 k-points) to 5.7 min (bands at 320 k-points) on 16 vCPUs (AMD EPYC), summing to 20 min.", "BoltzTraP2, band interpolation and Boltzmann transport (28 atoms, 14 bands, 538 irreducible k-points): 7 s on 4 vCPUs (AMD EPYC).", "Together these used 5.3 vCPU-hours."]}}